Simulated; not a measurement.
{"formula": "SrLaAuSn", "space_group": "F-43m", "property": "orbital make-up of the electronic states", "method": {"name": "r²SCAN, with Löwdin's projections of the states", "program": "our DFT code", "known_error": "In our tests on 61 crystals, our DFT code and VASP agreed within 0.05 eV on a centre and 1 point on a share nine times in ten, but another choice of orbitals often changes a share by 10 to 60% of itself, and typically moves a centre by 0.1 eV, or by 0.3 for an early metal's d and 0.7 for a metal's p."}, "notes": ["Our DFT code projects the states on free atoms' orbitals, made orthogonal by Löwdin's method, and our own script averages over energy, so counts and shares are approximate.", "A shell's centre is the mean energy of the middle 80% of its filled states, over all its element's atoms, and its marks are the means around their 10% and 90% points. Its count includes its share of the bonds, so a formally empty shell has one too.", "Energies are from the Fermi level, and states are counted down to −12 eV, or −17 for La 5d, Sn 5s and Sn 5p. A shell may have gaps between its marks, so its centre is a mean and needn't be a level. Weight in a distant band can pull a mark far out, and the centre too.", "Densities of states are of both spins, and are converged to about 5%, except beside narrow peaks and in dips. Those at the Fermi level are averaged over about 0.1 eV, so beside a steep edge they take in its tail.", "The rest of the states lies in shells that aren't named, such as most elements' outer s, or in no orbital, as between the atoms. Most metals' empty p shells aren't projected on, so their neighbours' counts and shares take in part of that weight.", "The empty d shell of Sr is projected on for the shares, and not for the counts.", "The d shells of Sr and La are wide enough to take in part of the neighbours' states, so their weight in the filled states and at the Fermi level can be too high.", "The f shell of La is empty in the free atom, so its count is mixed in from other states, and its weight in the filled states and at the Fermi level depends much on the projection.", "These states are calculated without spin–orbit coupling, which would split Au 5d and Sn 5p."], "caution": "The crystal's structure or ground state is in some doubt; see the notes after the results.", "structure": {"cell": {"a": 7.819}, "sites": [["Sr", "4a", 0, 0, 0], ["La", "4b", 0.5, 0.5, 0.5], ["Au", "4c", 0.25, 0.25, 0.25], ["Sn", "4d", 0.75, 0.75, 0.75]], "relaxed_in": "r²SCAN", "starting_structure": "a calculated one from the Alexandria database"}, "values": {"filled_shells": {"La 5d": {"electrons_per_atom": 2.1, "centre_eV": -2.5, "lower_mark_eV": -5.8, "upper_mark_eV": -0.9}, "La 4f": {"electrons_per_atom": 0.2, "centre_eV": -1.55, "lower_mark_eV": -4.5, "upper_mark_eV": -0.4}, "Au 5d": {"electrons_per_atom": 9.8, "centre_eV": -4.53, "lower_mark_eV": -4.7, "upper_mark_eV": -4.2}, "Sn 5s": {"electrons_per_atom": 1.5, "centre_eV": -7.23, "lower_mark_eV": -7.6, "upper_mark_eV": -5.3}, "Sn 5p": {"electrons_per_atom": 3.5, "centre_eV": -1.62, "lower_mark_eV": -3.7, "upper_mark_eV": -0.8}}, "states_at_the_fermi_level_per_eV_per_atom": 0.042, "mean_states_per_eV_per_atom_in_ranges_from_the_fermi_level": {"−1.5 to 0 eV": 0.53, "−0.3 to 0 eV": 0.068, "0 to 0.3 eV": 0.39, "0 to 1.5 eV": 1.46}, "shares_at_the_fermi_level_percent": {"La 5d": 44, "Sr 4d": 17, "Sn 5p": 13, "La 4f": 8, "Sn 5s": 3, "Au 5d": 2, "the rest": 14}, "states_at_the_fermi_level_per_eV_per_atom_of_its_element": {"Sr 4d": 0.029, "La 5d": 0.074, "La 4f": 0.013, "Au 5d": 0.003, "Sn 5s": 0.005, "Sn 5p": 0.022}}, "ground_state": {"method": "r²SCAN", "program": "our DFT code", "energy_above_hull_meV_per_atom": 51, "magnetic_order": "none"}, "notes_on_the_results": {"notes": ["Within 1.5 eV of the Fermi level the density of states, per eV and atom and averaged over about 0.1 eV, is highest (5.52) at the upper end of that range. Within 1.5 eV of the Fermi level it is lowest (0.019) at −0.05 eV.", "The remaining notes are on the crystal's structure and ground state.", "The ground state's bands, in r²SCAN, touch or overlap only slightly, and that functional can close a real gap."]}, "run_times": {"this_property": ["Our DFT code, r²SCAN single point with density of states, 2 runs (4 atoms, 7×7×7 k-mesh, 15×15×15 k-mesh for the density of states): 24 to 26 s each on 4 vCPUs (AMD EPYC).", "Of these, the runs added for the analysis of the shells (methods run: r²SCAN) used 96 vCPU-seconds.", "Of these, the runs added for the analysis of the Fermi level (methods run: r²SCAN) used 1.7 vCPU-minutes.", "A calculation may also rest on runs that weren't added for it."]}}